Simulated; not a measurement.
{"formula": "Sr3Pt2Zn3", "space_group": "Cmcm", "property": "relaxed structure and formation energy", "method": {"name": "r²SCAN", "program": "our DFT code", "known_error": "On alloys and other crystals with few anions or none in our tests, it missed measured formation enthalpies by 0.05 eV per atom and volumes by 1.5% on average. Its competing phases and elements may have used any of our builds. Put on one zero, their energies agreed within 0.13 meV per atom in nine of ten, but about one magnetic run in fifty ended in another state."}, "notes": ["A learned potential took the relaxation's first steps, and DFT finished it. No distortion of lower symmetry was looked for, except any that an order of spins or orbitals brings, so the crystal may be unstable against one.", "The values with spin–orbit coupling rest on a further run, with no atom moved. All the others leave it out. In our tests on six compounds, our DFT code and VASP differed by 0.01 eV per atom on average in the coupling's effect on the formation energy.", "The hull is built from a list of measured and predicted phases of these elements, in the same method. Most of those were relaxed by a learned potential and then loosely by DFT, which in a few left the potential's cell as it was.", "In our tests the cohesive energies of 22 transition metals missed by 0.4 eV per atom on average, and a compound carries its elements' errors in proportion.", "The states at the Fermi level are averaged over about 0.1 eV.", "A label such as Sr1 counts that element's sites, in the structure's order.", "The formation energy is relative to fcc Sr (ferromagnetic in r²SCAN, unlike the real metal; the moments lower that metal by about 8 meV per Sr atom), fcc Pt and hcp Zn.", "Our list of phases has no other structure of this formula, so none was compared."], "values": {"formation_energy_eV_per_atom": -0.644, "energy_above_hull_meV_per_atom": 0, "cohesive_energy_eV_per_atom": 3.29, "band_gap_eV": 0.0, "states_at_fermi_level_per_eV_per_atom": 0.51, "unenhanced_sommerfeld_coefficient_mJ_per_K2_per_mol_of_atoms": 1.2, "density_g_per_cm3": 7.17, "volume_Å3_per_atom": 24.59, "magnetic_order": "none", "formation_energy_with_spin_orbit_eV_per_atom": -0.623, "band_gap_with_spin_orbit_eV": 0.0, "states_at_fermi_level_with_spin_orbit_per_eV_per_atom": 0.51, "dimensions_of_bonding": 3, "is_polar": false, "nearest_neighbours_Å": {"Pt–Zn": 2.57, "Sr–Zn": 3.11}, "neighbours": {"Sr1": "5 Zn (2 at 3.11, 2 at 3.40 and 1 at 3.45 Å), 4 Pt at 3.27 Å and 6 Sr (4 at 3.96 and 2 at 4.02 Å)", "Sr2": "7 Zn at 3.22 to 3.58 Å, 3 Pt (2 at 3.24 and 1 at 3.27 Å) and 4 Sr (1 at 3.66, 2 at 3.96 and 1 at 4.02 Å) [1 more Pt at 3.77 Å]", "Pt": "4 Zn (2 at 2.57, 1 at 2.58 and 1 at 2.66 Å) and 5 Sr (2 at 3.24 and 3 at 3.27 Å)", "Zn1": "2 Pt at 2.58 Å (120° apart) and 7 Sr (2 at 3.11, 4 at 3.37 and 1 at 3.45 Å)", "Zn2": "3 Pt (2 at 2.57 and 1 at 2.66 Å), 2 Zn at 3.18 Å and 6 Sr at 3.22 to 3.58 Å"}, "lowest_mixture_of_other_formulas": [{"formula": "SrPtZn", "space_group": "P6_3/mmc", "share_of_atoms": 0.45, "formation_energy_eV_per_atom": -0.778, "structure_is_from": "Alexandria"}, {"formula": "Sr2PtZn", "space_group": "P2_1/m", "share_of_atoms": 0.4, "formation_energy_eV_per_atom": -0.639, "structure_is_by_analogy": true}, {"formula": "SrZn5", "space_group": "Pnma", "share_of_atoms": 0.15, "formation_energy_eV_per_atom": -0.26, "structure_is_from": "the Materials Project"}], "energy_above_that_mixture_meV_per_atom": 0}, "structure": {"cell": {"a": 4.399, "b": 11.295, "c": 15.839}, "sites": [["Sr", "4c", 0, 0.1383, 0.25], ["Sr", "8f", 0, 0.4299, 0.1042], ["Pt", "8f", 0, 0.2803, 0.6089], ["Zn", "4c", 0, 0.8332, 0.25], ["Zn", "8f", 0, 0.1615, 0.0357]], "relaxed_in": "r²SCAN", "before_relaxation": {"source": "a calculated one from the Alexandria database", "space_group": "Cmcm", "cell": {"a": 4.411, "b": 11.328, "c": 16.07}, "sites": [["Sr", "4c", 0, 0.1393, 0.25], ["Sr", "8f", 0, 0.4298, 0.1046], ["Pt", "8f", 0, 0.2798, 0.61], ["Zn", "4c", 0, 0.8369, 0.25], ["Zn", "8f", 0, 0.158, 0.0349]]}}, "notes_on_the_results": {"notes": ["No lower state came from starting with parallel spins."]}, "run_times": {"relaxation_and_ground_state": ["The learned potential PET-MAD, first guess at the structure, which DFT may not use (16 atoms): 16 s on 4 vCPUs (AMD EPYC).", "Our DFT code, r²SCAN single point, 2 runs (16 atoms): 20 s (96 k-points, light settings) and 41 s (24 k-points, spin-polarised) on 4 vCPUs (AMD EPYC).", "Our DFT code, r²SCAN single point, 3 runs (16 atoms): from 13 s to 20 s (both of those: 96 k-points, spin-polarised, light settings) on 16 vCPUs (AMD EPYC), summing to 47 s.", "Our DFT code, r²SCAN relaxation (16 atoms, 120 k-points, 6 steps): 23 s on 16 vCPUs (AMD EPYC).", "Our DFT code, r²SCAN single point with band energies (16 atoms, 120 k-points, bands at 130 k-points): 27 s on 16 vCPUs (AMD EPYC).", "Our DFT code, r²SCAN single point with density of states (16 atoms, 54 k-points, 432-point k-mesh for the density of states): 19 s on 16 vCPUs (AMD EPYC).", "Our DFT code, r²SCAN+SOC single point with density of states (16 atoms, 54 k-points, 432-point k-mesh for the density of states): 69 s on 16 vCPUs (AMD EPYC).", "Together these used 54 vCPU-minutes."]}}